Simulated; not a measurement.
{"formula": "Na4NiPoO6", "space_group": "P-1", "property": "magnetic ordering temperature, exchange couplings and magnons", "method": {"name": "r²SCAN+U (U = 2.4 eV on Ni) fit to collinear orders' energies, with a classical Monte Carlo", "program": "The DFT code and UppASD 6.0.2", "known_error": "On oxides and fluorides with a U it was mostly too low, and came within a quarter of the measured ordering temperature for 7 of 9 in our first test but only 1 of 11 in a second, where it gave 0.1 to 2 times the measured one, and it was far too high for a ferromagnetic iodide."}, "notes": ["These values belong to the calculated collinear order, which may well not be the real one, and another order would have others.", "The couplings are from the energies of collinear orders, with the relaxed crystal held. 17 runs were made, in cells of up to 48 atoms. The k-meshes have 16 to 32 points.", "The model leaves out anisotropy, which can hold a collinear order against a small gain.", "The Curie–Weiss temperature is much rougher than an ordering temperature, and can have the wrong sign where couplings compete.", "A coupling's neighbours are the number of such pairs that an atom of its first site has, on average.", "With the same couplings, quantum spins S would have mean-field and Curie–Weiss temperatures (S + 1)/S times as large as these classical ones.", "With a U the couplings and magnons may still be too strong. Classical spins order too low, which can hide that in the temperature.", "The values leave out spin–orbit coupling.", "The remaining notes are on the crystal's structure and ground state.", "Nearly all the compounds of Po from which the hull is built are copies of like elements' compounds, so a missing competing phase is likelier than usual.", "In our tests on oxides of divalent Mn or Ni, the gap in r²SCAN with a U was mostly too narrow, by up to 1.8 eV.", "r²SCAN+U can choose the wrong magnetic order, or give one to a crystal that really has none."], "caution": "Some of these results are doubtful; see the notes after them.", "structure": {"cell": {"a": 5.485, "b": 5.703, "c": 9.682, "alpha": 73.42, "beta": 89.85, "gamma": 80.9}, "sites": [["Na", "1a", 0, 0, 0], ["Na", "1f", 0.5, 0, 0.5], ["Na", "2i", 0.0077, 0.9951, 0.6564], ["Na", "2i", 0.2481, 0.4965, 0.9189], ["Na", "2i", 0.4783, 0.9946, 0.832], ["Ni", "2i", 0.2499, 0.4977, 0.5818], ["Po", "2i", 0.2516, 0.5057, 0.2547], ["O", "2i", 0.0971, 0.2826, 0.7674], ["O", "2i", 0.1191, 0.2999, 0.4504], ["O", "2i", 0.1482, 0.2751, 0.1504], ["O", "2i", 0.3578, 0.7335, 0.0708], ["O", "2i", 0.3831, 0.7026, 0.3844], ["O", "2i", 0.399, 0.7069, 0.6975]], "relaxed_in": "r²SCAN+U (U = 2.4 eV on Ni)", "starting_structure": "a guess, made by putting other elements into another crystal's structure, with its cell estimated from like compounds, by learned potentials and a fit to DFT's volumes"}, "values": {"curie_temperature_K": null, "mean_field_temperature_K": null, "curie_weiss_temperature_K": 17, "model_keeps_the_order": false, "magnon_bandwidth_meV": null, "mean_spins_with_what_they_induce_μB": {"Ni": 2.0}, "chief_couplings": [{"pair": "Ni–Ni", "distance_Å": 3.16, "neighbours": 1, "J_meV": 2.38}, {"pair": "Ni–Ni", "distance_Å": 3.16, "neighbours": 1, "J_meV": 2.21}, {"pair": "Ni–Ni", "distance_Å": 5.49, "neighbours": 2, "J_meV": -0.11}, {"pair": "Ni–Ni", "distance_Å": 5.7, "neighbours": 2, "J_meV": 0.0}, {"pair": "Ni–Ni", "distance_Å": 5.72, "neighbours": 1, "J_meV": 0.01}, {"pair": "Ni–Ni", "distance_Å": 6.52, "neighbours": 1, "J_meV": -0.08}]}, "ground_state": {"method": "r²SCAN+U", "program": "dft", "energy_above_hull_meV_per_atom": 0, "magnetic_order": "ferromagnetic", "kind_of_order_is_decided_in_this_method": false}, "notes_on_the_results": {"notes": ["They are fitted to E = −Σ J e·e over pairs of unit vectors, so a positive J favours parallel spins. There are 8 couplings, out to 8.5 Å, which take in those of longer bonds. Of the couplings, 2 are too small to tell from none, and taken as none. The fit has no separate term for 2 bonds within that reach, the shortest at 6.53 Å, so their couplings are either missing or taken in by others. The fit misses the energies by 0.01 meV per spin, where those energies span 4.7 meV per spin.", "All of one atom's couplings add up to: Ni +4.30 meV.", "Cooled in UppASD, the model ends in a spiral or canted state, 0.06 meV per spin below this order. That gain is 2.8% of the cooled state's energy. In that state the Ni–Ni pairs at 5.70 Å that are parallel in this order have a mean cosine of −1.00, and the Ni–Ni pairs at 6.52 Å that are parallel in this order have a mean cosine of −1.00.", "In a classical Monte Carlo (UppASD) the cooled state orders at 1.8 K, against 17 K in mean field. Since that state isn't the collinear order that was calculated, neither of its temperatures is given as a value. In one direction its order has next to no stiffness, since its layers or chains are hardly coupled or since couplings cancel, and a lone layer or chain of such spins never quite orders. So the Monte Carlo's figure is only an estimate: the temperature at which the order spreads across the finite sample that was simulated, or across one of its layers. Whether and where the real crystal orders would depend on its anisotropy and on quantum fluctuations, which are left out.", "The remaining notes are on the crystal's structure and ground state.", "The magnetic order is undecided, since the lowest states are too close to rank with confidence.", "The gap depends on the order: in r²SCAN+U and on the same k-points, another state, with opposed spins and no net moment, has a gap that is 0.08 eV wider."]}, "run_times": {"this_property": ["r²SCAN+U single point, 17 runs (spin-polarised): from 21 s (24 atoms, 32 k-points) to 2.4 min (48 atoms, 24 k-points) on 16 vCPUs (Intel Xeon), summing to 21 min.", "UppASD, classical Heisenberg Monte Carlo temperature scan with the model's ground state (2 spins and 8 couplings per cell, supercells of some thousands of spins): 45 s on 16 vCPUs (AMD EPYC).", "Together these used 5.8 vCPU-hours."]}}